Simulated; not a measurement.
{"series": "Core levels after a step on AlN(10-10), with one NH₂ on each top Al and one H on each top N: MCl₄ binds at N–H and loses Cl as HCl", "what_changes": "the central atom M", "about": "These values are gathered from the members' own records, and the series may have further members that aren't given here. A pair of members is compared in the methods that have both. The methods disagree on it if two put it in opposite orders, each by more than any stated margin, and it's otherwise too close to tell if one is within that margin. Signs are counted likewise. A percentage is null where the mean size is within the margin. Agreement between methods doesn't show that they're right.", "quantities": [{"quantity": "Cl 2p3/2 binding energy from the clean face's vacuum level, in eV", "methods_and_checks": ["Plane-wave PAW DFT in VASP 6.6.1, as the difference of total energies with and without a core hole, corrected on a surface for the hole's periodic images. Each functional takes the same structure, which r²SCAN+rVV10 in our DFT code relaxed, mostly from a learned potential's proposal. Each element's binding energies are tied to one measured line, so the functionals' agreement on their size shows little, and it's their changes between members that test them. The runs have a frozen core, and on our test molecules r²SCAN's 2p shifts of Al, Si, P and S were on average 6 to 7% larger than all-electron PySCF's, by up to 0.6 eV, and some metals' were off by as large a share or more. A small shift whose initial- and final-state parts nearly cancel can be off by a larger one. A member with unlike atoms of an element gives the sort that its note names. Unless the quantity names an element, that atom can be of another element from one member to the next, as the one that binds comes first. Outside metals each face has its own zero, its vacuum level, so a change of binding energy between faces includes that of their potentials, and spectra wouldn't show it as it stands. Members can differ in their site and coverage, and their own records have the known errors."], "members": [{"member": "Hf", "note": "2p3/2 of Cl in Cl3Hf, bonded to Hf; its own record has a doubt; its sort is unchecked against measurements", "r²SCAN": 202.75, "HSE06": 202.75, "PBEsol": 202.74}, {"member": "Si", "note": "2p3/2 of Cl in Cl3Si, bonded to Si; the mean of 1 at 202.11 and 2 at 203.11 in r²SCAN; its sort is unchecked against measurements", "r²SCAN": 202.78, "HSE06": 202.77, "PBEsol": 202.76}, {"member": "Ti", "note": "2p3/2 of Cl in Cl3Ti, bonded to Ti; the mean of 1 at 201.37 and 2 at 202.09 in r²SCAN; its own record has a doubt; its sort is unchecked against measurements", "r²SCAN": 201.85, "HSE06": 201.82, "PBEsol": 201.91}], "agreement": {"margin": 0.1, "all methods": {"on_each_member's_sign": {"agree": 3, "disagree": 0}, "on_each_pair's_order": {"agree": 2, "disagree": 0, "too_close_to_tell": 1}}, "HSE06 against r²SCAN": {"on_each_member's_sign": {"agree": 3, "disagree": 0}, "on_each_pair's_order": {"agree": 2, "disagree": 0, "too_close_to_tell": 1}, "mean_difference": -0.0133, "mean_absolute_difference_as_percent_of_the_mean_size": 0.0, "mean_absolute_difference_in_changes_between_members_as_percent_of_their_mean_size": 3.2}, "PBEsol against r²SCAN": {"on_each_member's_sign": {"agree": 3, "disagree": 0}, "on_each_pair's_order": {"agree": 2, "disagree": 0, "too_close_to_tell": 1}, "mean_difference": 0.01, "mean_absolute_difference_as_percent_of_the_mean_size": 0.0, "mean_absolute_difference_in_changes_between_members_as_percent_of_their_mean_size": 8.6}}}, {"quantity": "shift from the substrate's own line, of a surface atom that the species has changed, in eV", "methods_and_checks": ["Plane-wave PAW DFT in VASP 6.6.1, as the difference of total energies with and without a core hole, corrected on a surface for the hole's periodic images. Each functional takes the same structure, which r²SCAN+rVV10 in our DFT code relaxed, mostly from a learned potential's proposal. Each element's binding energies are tied to one measured line, so the functionals' agreement on their size shows little, and it's their changes between members that test them. The runs have a frozen core, and on our test molecules r²SCAN's 2p shifts of Al, Si, P and S were on average 6 to 7% larger than all-electron PySCF's, by up to 0.6 eV, and some metals' were off by as large a share or more. A small shift whose initial- and final-state parts nearly cancel can be off by a larger one. A member with unlike atoms of an element gives the sort that its note names. Unless the quantity names an element, that atom can be of another element from one member to the next, as the one that binds comes first. Outside metals each face has its own zero, its vacuum level, so a change of binding energy between faces includes that of their potentials, and spectra wouldn't show it as it stands. Members can differ in their site and coverage, and their own records have the known errors."], "members": [{"member": "Hf", "note": "1s of surface N bonded to H and Al, and to Hf of the species; its own record has a doubt; its sort is unchecked against measurements", "r²SCAN": -0.16, "HSE06": -0.2, "PBEsol": -0.15}, {"member": "Si", "note": "1s of surface N bonded to H and Al, and to Si of the species; its sort is unchecked against measurements", "r²SCAN": 0.14, "HSE06": 0.1, "PBEsol": 0.12}, {"member": "Ti", "note": "1s of surface N bonded to Al, and to Ti of the species; its own record has a doubt; its sort is unchecked against measurements", "r²SCAN": -1.63, "HSE06": -1.62, "PBEsol": -1.48}], "agreement": {"margin": 0.1, "all methods": {"on_each_member's_sign": {"agree": 2, "disagree": 0, "too_close_to_tell": 1}, "on_each_pair's_order": {"agree": 3, "disagree": 0}}, "HSE06 against r²SCAN": {"on_each_member's_sign": {"agree": 2, "disagree": 0, "too_close_to_tell": 1}, "on_each_pair's_order": {"agree": 3, "disagree": 0}, "mean_difference": -0.0233, "mean_absolute_difference_as_percent_of_the_mean_size": 4.7, "mean_absolute_difference_in_changes_between_members_as_percent_of_their_mean_size": 2.8}, "PBEsol against r²SCAN": {"on_each_member's_sign": {"agree": 3, "disagree": 0}, "on_each_pair's_order": {"agree": 3, "disagree": 0}, "mean_difference": 0.0467, "mean_absolute_difference_as_percent_of_the_mean_size": 9.3, "mean_absolute_difference_in_changes_between_members_as_percent_of_their_mean_size": 9.6}}}]}